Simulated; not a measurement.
{"formula": "Mg2Rh5AuB2", "space_group": "P4/mbm", "property": "relaxed structure and formation energy", "method": {"name": "r²SCAN", "program": "dft", "known_error": "On alloys and other crystals with few anions or none in our tests, it missed measured formation enthalpies by 0.05 eV per atom and volumes by 1.5% on average. Its competing phases and elements may have used any of our builds. Put on one zero, their energies agreed within 0.13 meV per atom in nine of ten, but about one magnetic run in fifty ended in another state."}, "notes": ["A learned potential took the relaxation's first steps, and DFT finished it. No distortion of lower symmetry was looked for, except any that an order of spins or orbitals brings, so the crystal may be unstable against one.", "The values with spin–orbit coupling rest on a further run, with no atom moved. All the others leave it out.", "The hull is built from a list of measured and predicted phases of these elements, in the same method. Most of those were relaxed by a learned potential and then loosely by DFT, which in a few left the potential's cell as it was.", "In our tests the cohesive energies of 22 transition metals missed by 0.4 eV per atom on average, and a compound carries its elements' errors in proportion.", "The states at the Fermi level are averaged over about 0.1 eV.", "A label such as Rh1 counts that element's sites, in the structure's order.", "The formation energy is relative to hcp Mg, fcc Rh, fcc Au and α-rhombohedral B.", "Our list of phases has no other structure of this formula, so none was compared."], "values": {"formation_energy_eV_per_atom": -0.48, "energy_above_hull_meV_per_atom": 0, "cohesive_energy_eV_per_atom": 5.12, "band_gap_eV": 0.0, "states_at_fermi_level_per_eV_per_atom": 0.4, "unenhanced_sommerfeld_coefficient_mJ_per_K2_per_mol_of_atoms": 0.94, "density_g_per_cm3": 9.68, "volume_Å3_per_atom": 13.41, "magnetic_order": "none", "formation_energy_with_spin_orbit_eV_per_atom": -0.483, "band_gap_with_spin_orbit_eV": 0.0, "states_at_fermi_level_with_spin_orbit_per_eV_per_atom": 0.4, "dimensions_of_bonding": 3, "is_polar": false, "nearest_neighbours_Å": {"Rh–B": 2.11, "Mg–B": 2.68, "Rh–Au": 2.7}, "neighbours": {"Mg": "3 B (1 at 2.68 and 2 at 2.93 Å), 10 Rh (2 at 2.81, 4 at 2.86 and 4 at 2.94 Å) and 2 Mg at 2.93 Å", "Rh1": "4 B at 2.23 Å, 6 Rh (4 at 2.70 and 2 at 2.93 Å) and 4 Mg at 2.81 Å", "Rh2": "2 B at 2.11 Å (88° apart), 2 Au at 2.70 Å, 4 Rh (1 at 2.70, 1 at 2.74 and 2 at 2.93 Å) and 4 Mg (2 at 2.86 and 2 at 2.94 Å)", "Au": "8 Rh at 2.70 Å and 2 Au at 2.93 Å", "B": "6 Rh (4 at 2.11 and 2 at 2.23 Å) and 3 Mg (1 at 2.68 and 2 at 2.93 Å)"}, "shortest_distances_of_other_pairs_Å": {"Mg–Au": 3.52}, "lowest_mixture_of_other_formulas": [{"formula": "Mg2Rh5B3", "space_group": "P4/mbm", "share_of_atoms": 0.56, "formation_energy_eV_per_atom": -0.557, "structure_is_by_analogy": true}, {"formula": "Mg2RhAu5", "space_group": "Pbam", "share_of_atoms": 0.16, "formation_energy_eV_per_atom": -0.408, "structure_is_by_analogy": true}, {"formula": "Mg3Rh5B2", "space_group": "P4/mbm", "share_of_atoms": 0.16, "formation_energy_eV_per_atom": -0.598, "structure_is_from": "the Materials Project"}, {"formula": "Rh", "share_of_atoms": 0.12}], "energy_above_that_mixture_meV_per_atom": -7}, "structure": {"cell": {"a": 9.566, "c": 2.93}, "sites": [["Mg", "4g", 0.1776, 0.6776, 0], ["Rh", "2c", 0, 0.5, 0.5], ["Rh", "8j", 0.0709, 0.2264, 0.5], ["Au", "2a", 0, 0, 0], ["B", "4g", 0.3759, 0.8759, 0]], "relaxed_in": "r²SCAN", "before_relaxation": {"source": "a calculated one from the Alexandria database", "space_group": "P4/mbm", "cell": {"a": 9.676, "c": 2.945}, "sites": [["Mg", "4g", 0.1778, 0.6778, 0], ["Rh", "2c", 0, 0.5, 0.5], ["Rh", "8j", 0.0707, 0.2268, 0.5], ["Au", "2a", 0, 0, 0], ["B", "4g", 0.3761, 0.8761, 0]]}}, "notes_on_the_results": {"notes": ["No lower state came from starting with parallel spins."]}, "run_times": {"relaxation_and_ground_state": ["The learned potential PET-MAD, first guess at the structure, which DFT may not use (20 atoms): 13 s on 4 vCPUs (AMD EPYC).", "r²SCAN single point, 4 runs (20 atoms): from 16 s (126 k-points, light settings) to 31 s (126 k-points, spin-polarised, light settings) on 4 vCPUs, summing to 88 s.", "r²SCAN single point (20 atoms, 324 k-points): 10 s on 16 vCPUs (AMD EPYC).", "r²SCAN relaxation, 2 runs (20 atoms, 5 steps): 13 s (144 k-points) and 20 s (324 k-points) on 16 vCPUs (AMD EPYC).", "r²SCAN single point with band energies (20 atoms, 162 k-points, bands at 114 k-points): 21 s on 16 vCPUs (Intel Xeon).", "r²SCAN single point with density of states (20 atoms, 90 k-points, 720-point k-mesh for the density of states): 15 s on 16 vCPUs (AMD EPYC).", "r²SCAN+SOC single point with density of states (20 atoms, 90 k-points, 720-point k-mesh for the density of states): 65 s on 16 vCPUs (Intel Xeon).", "Together these used 45 vCPU-minutes."]}}